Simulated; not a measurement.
{"formula": "Mg2InSbN4", "space_group": "Pmn2_1", "property": "point defect", "of": {"defect": "W on Sb's site"}, "method": {"name": "HSE06 supercell at one k-point, with the atoms held where r²SCAN left them after a search in PBEsol, and corrected for its size", "program": "VASP 6.6.1, with our DFT code for the band gap and the permittivities, and pydefect 0.10.1 for the correction", "known_error": "Twenty donors' levels were 0.13 eV from measured ones on average, but the eight deeper than 0.1 eV were 0.3 off and the worst 1.2."}, "notes": ["Charges from +1 to −1 were calculated, in a supercell of 64 atoms whose images lie 10.6 Å apart. There, at one mean-value k-point, away from Γ, VASP relaxed eight defect structures with PBEsol, and then, with r²SCAN, the best at each charge that the defect held. A relaxation stops, often at its first step in the second functional, once it is predicted to gain under 4 meV more in the first or 8 meV in the second, and that gain is counted. One that runs out of steps may have up to 50 meV left. The size correction (after Kumagai and Oba) uses a static permittivity of 8.4 to 10.4 by axis.", "Only the nearest neighbours are listed, so longer bonds may be left out.", "A shallow level's depth isn't the hybrid's own, since the model takes its mass and permittivity from the study in r²SCAN.", "The remaining notes are on the crystal's structure and ground state.", "The gap in r²SCAN is typically 20 to 30% too narrow, by our tests."], "caution": "Some of these results are doubtful; see the notes after them.", "structure": {"cell": {"a": 6.831, "b": 5.943, "c": 5.486}, "sites": [["Mg", "4b", 0.2492, 0.167, 0], ["In", "2a", 0, 0.3351, 0.4989], ["Sb", "2a", 0, 0.6701, 0.9952], ["N", "2a", 0, 0.349, 0.1022], ["N", "2a", 0, 0.6779, 0.632], ["N", "4b", 0.2355, 0.8337, 0.1177]], "relaxed_in": "r²SCAN", "starting_structure": "a calculated one from the Alexandria database"}, "values": {"host_band_gap_eV": 2.24, "stable_charges": [1, 0], "transition_levels": [{"charges": "+1/0", "above_valence_band_eV": 2.21, "below_conduction_band_eV": 0.03, "kind": "shallow donor"}]}, "ground_state": {"method": "r²SCAN", "program": "our DFT code", "energy_above_hull_meV_per_atom": 7, "magnetic_order": "none"}, "notes_on_the_results": {"notes": ["VASP then ran HSE06 on two of the defect's structures and on the perfect cell, with the atoms held. Those are the states that were stable in r²SCAN or might become so, with any other spin that lay lowest in PBEsol but that neither of the two could hold, and the hybrid hasn't tested any other charge. The valence-band top is the perfect cell's highest level, moved by r²SCAN's step from its k-point to the true top, and the gap of 2.2 eV is HSE06's by our DFT code. These values leave out spin–orbit coupling, which hardly changes the ground state's gap.", "As the Fermi level rises through the gap, the defect's charge goes from +1 to 0. (+1/0) is shallow: no deeper state of its electron was found, and a hydrogen-like model with a calculated band mass of 0.18 free-electron masses binds it by roughly 0.028 eV. No negative state was found to be stable in the gap.", "Counting from the valence-band top, the study from r²SCAN's energies, in the same gap, has (+1/0) shallow, about 0.028 eV from the conduction-band bottom by a hydrogen-like model.", "At a charge of +1, it has 4 N at 1.88 Å, where Sb had 4 N at 2.00 Å.", "In HSE06 some of the charge is in a band at a charge of 0, so that state is left out.", "Where W has a partly filled d or f shell, its levels are less sure, since its structures and spins come from semilocal functionals, and a hybrid too can misplace such a shell. At a charge of −1 the extra electrons spread widely from each of the search's usual starting structures that settled in PBEsol, whose conduction band lies too low. So three distorted starting structures were relaxed again at a k-point where that band lies 0.92 eV higher. None gave a settled structure with those electrons localised in the gap. A DX centre isn't ruled out.", "These further numbers aren't settled. A state at a charge of 0 isn't counted, since some of the charge is in a band. If it is counted, then by HSE06's own states, at +1 and 0, (+1/0) lies 0.61 eV inside the conduction band. The energy of so spread an electron depends on the cell. At its one k-point, the perfect crystal's lowest empty level lies 0.96 eV above the conduction-band bottom, and the electron gains up to 0.15 eV by exchange with itself."]}, "run_times": {"this_property": ["Our DFT code, r²SCAN single point (16 atoms, 48 k-points): 11 s on 4 vCPUs (AMD EPYC).", "Our DFT code, HSE06 single point (16 atoms, 54 k-points): 61 s on 16 vCPUs (AMD EPYC).", "Our DFT code, r²SCAN single point with band energies (16 atoms, 108 k-points, bands at 4 k-points): 18 s on 4 vCPUs (AMD EPYC).", "Our DFT code, r²SCAN DFPT Γ-point phonons, permittivity and Born charges with their ground state (16 atoms, 72 k-points, 336-point k-mesh for the density and further k-points of its own for the field's response): 2.9 min on 16 vCPUs (AMD EPYC).", "pydefect, finite-size charge corrections, 9 runs: 2 to 3 s each on 4 vCPUs, summing to 19 s.", "Its runs, timed or not, include those on the perfect crystal, and the semilocal search for the defect's structures."]}}